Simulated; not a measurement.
{"formula": "TiMnRuSi", "space_group": "F-43m", "property": "Mössbauer parameters", "of": {"nucleus": "99Ru"}, "method": {"name": "r²SCAN", "program": "dft", "known_error": "In our tests its isomer shifts missed 11 measured ones by 0.06 mm/s on average, of a range of 1.9."}, "notes": ["The parameters are for atoms at rest. Velocities are for the γ ray of 89.4 keV. The coupling is eQVzz, for the excited level's tabulated quadrupole moment Q of +231 mb (Stone, IAEA, INDC(NDS)-0833, 2021).", "The hyperfine field rests on the calculated magnetic order, leaves out its orbital and dipolar parts, which can be as large, and isn't given as a value. In our tests on two oxides, with parallel spins, it was 0.9 and 2.9 times the measured one.", "The isomer shift is against Ru metal, from the density at the nucleus by a straight line that is fitted to the measured shifts of 11 sites. Four of those are complex ions, which we calculated in salts of our own choice. We haven't compared this nucleus's calculated couplings with measured ones.", "The gradients are those of the magnetic state, whose order, uneven filling of the orbitals or slight distortion can give a site a gradient or an asymmetry that the structure's symmetry forbids.", "A range runs over a site's atoms, which the magnetic state makes differ.", "The remaining notes are on the crystal's structure and ground state.", "r²SCAN can give a metal moments that are too large, or that the real one lacks, and can choose the wrong order."], "caution": "The crystal's structure or ground state is in some doubt; see the notes after the results.", "values": {"sites": {"Ru": {"isomer_shift_mm_per_s": -0.23, "quadrupole_coupling_mm_per_s": {"from": -0.02, "to": 0.05}, "Vzz_1e21_V_per_m2": {"from": -0.29, "to": 0.62}, "asymmetry": 0, "Vzz_axis": "along ⟨111⟩ (along its bonds to Si and Ti)", "contact_hyperfine_field_T": null}}}, "structure": {"cell": {"a": 5.884}, "sites": [["Ti", "4a", 0, 0, 0], ["Mn", "4c", 0.25, 0.25, 0.25], ["Ru", "4d", 0.75, 0.75, 0.75], ["Si", "4b", 0.5, 0.5, 0.5]], "relaxed_in": "r²SCAN", "starting_structure": "a calculated one from the Open Quantum Materials Database"}, "ground_state": {"method": "r²SCAN", "program": "dft", "energy_above_hull_meV_per_atom": 98, "magnetic_order": "antiferromagnetic"}, "notes_on_the_results": {"notes": ["At Ru the calculation gives a contact hyperfine field of size 12.4 to 17.7 T.", "By Löwdin's projections, Ru's d orbitals hold 7.53 electrons, and dxy + dx²−y² − (dxz + dyz)/2 − dz² is 0.00, with z along the axis of Vzz. These counts move charge from anions to cations, so they compare only between sites with like neighbours, and to about 0.03 electron. A positive imbalance makes Vzz more positive, but uneven p orbitals, which aren't counted, often outweigh it.", "The structure's symmetry would allow no gradient at Ru, but the magnetic order, or a distortion too slight to be shown, breaks that symmetry.", "The remaining notes are on the crystal's structure and ground state.", "In its magnetic order, a distortion strains the crystal by up to 0.2% and shifts atoms by up to 0.08 Å, which is averaged out in the structure that is given."]}, "run_times": {"this_property": ["r²SCAN single point with electric field gradients, 2 runs (16 atoms, spin-polarised): 37 s (432 k-points) and 1.8 min (1,024 k-points) on 16 vCPUs.", "r²SCAN single point (16 atoms, 432 k-points, spin-polarised): 40 s on 16 vCPUs (AMD EPYC).", "Together these used 49 vCPU-minutes."]}}